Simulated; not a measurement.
{"formula": "PbSc3(BO3)4", "space_group": "R32", "property": "relaxed structure and formation energy", "method": {"name": "r²SCAN", "program": "our DFT code", "known_error": "On oxides and halides in our tests, it missed measured formation enthalpies by 0.07 eV per atom and volumes by 1% on average. Its competing phases and elements may have used any of our builds. Put on one zero, their energies agreed within 0.13 meV per atom in nine of ten, but about one magnetic run in fifty ended in another state."}, "notes": ["A learned potential took the relaxation's first steps, and DFT finished it. No distortion of lower symmetry was looked for, except any that an order of spins or orbitals brings, so the crystal may be unstable against one.", "The values with spin–orbit coupling rest on a further run, with no atom moved and the spins started along c. All the others leave it out. In our tests on six compounds, our DFT code and VASP differed by 0.01 eV per atom on average in the coupling's effect on the formation energy.", "The hull is built from a list of measured and predicted phases of these elements, in the same method. Most of those were relaxed by a learned potential and then loosely by DFT, which in a few left the potential's cell as it was.", "In our tests the cohesive energies of 22 transition metals missed by 0.4 eV per atom on average, and a compound carries its elements' errors in proportion.", "Without spin–orbit coupling, which lowers free atoms of Tl, Pb, Bi and Po, the cohesive energy is too high.", "The states at the Fermi level are averaged over about 0.1 eV.", "A label such as B1 counts that element's sites, in the structure's order.", "Our list of phases has no other structure of this formula, so none was compared.", "Without a U, r²SCAN can turn an insulating oxide or halide with moments into a metal.", "r²SCAN can give a metal moments that are too large, or that the real one lacks, and can choose the wrong order."], "caution": "Some of these results are doubtful; see the notes after them.", "structure": {"cell": {"a": 9.84, "c": 7.9}, "sites": [["Pb", "3a", 0, 0, 0], ["Sc", "9d", 0.549, 0, 0], ["B", "3b", 0, 0, 0.5], ["B", "9e", 0.4529, 0, 0.5], ["O", "9e", 0.5919, 0, 0.5], ["O", "9e", 0.86, 0, 0.5], ["O", "18f", 0.0195, 0.2134, 0.1796]], "relaxed_in": "r²SCAN", "before_relaxation": {"source": "a calculated one from the Alexandria database", "space_group": "R32", "cell": {"a": 9.928, "c": 8.01}, "sites": [["Pb", "3a", 0, 0, 0], ["Sc", "9d", 0.5495, 0, 0], ["B", "3b", 0, 0, 0.5], ["B", "9e", 0.4526, 0, 0.5], ["O", "9e", 0.5916, 0, 0.5], ["O", "9e", 0.8601, 0, 0.5], ["O", "18f", 0.0197, 0.2145, 0.1809]]}}, "values": {"formation_energy_eV_per_atom": -2.896, "energy_above_hull_meV_per_atom": 27, "cohesive_energy_eV_per_atom": 6.58, "band_gap_eV": 0.0, "states_at_fermi_level_per_eV_per_atom": 0.12, "unenhanced_sommerfeld_coefficient_mJ_per_K2_per_mol_of_atoms": 0.28, "density_g_per_cm3": 4.34, "volume_Å3_per_atom": 11.04, "magnetic_order": "ferromagnetic", "kind_of_order_is_decided_in_this_method": false, "net_moment_μB_per_formula_unit": 0.8, "formation_energy_with_spin_orbit_eV_per_atom": -2.88, "band_gap_with_spin_orbit_eV": 0.0, "states_at_fermi_level_with_spin_orbit_per_eV_per_atom": 0.12, "dimensions_of_bonding": 3, "is_polar": false, "nearest_neighbours_Å": {"B–O": 1.37, "Sc–O": 2.08, "Pb–O": 2.46}, "neighbours": {"Pb": "6 O at 2.46 Å [distorted PbO₆ trigonal prism]", "Sc": "6 O (2 at 2.08, 2 at 2.11 and 2 at 2.12 Å) [ScO₆ octahedron, angles 77 to 100°]", "B1 and B2": "3 O at 1.37 to 1.38 Å", "O1 and O2": "1 B at 1.37 to 1.38 Å and 2 Sc at 2.11 to 2.12 Å", "O3": "1 B at 1.37 Å, 1 Sc at 2.08 Å (B–O–Sc 133°) and 1 Pb at 2.46 Å"}, "shortest_distances_of_other_pairs_Å": {"Sc–Sc": 3.31, "Pb–Sc": 3.9}, "lowest_mixture_of_other_formulas": [{"formula": "ScBO3", "space_group": "R-3c", "share_of_atoms": 0.75, "formation_energy_eV_per_atom": -3.273, "structure_is_from": "the Materials Project"}, {"formula": "PbB4O7", "space_group": "Pmn2_1", "share_of_atoms": 0.1, "formation_energy_eV_per_atom": -2.424, "structure_is_from": "the Materials Project"}, {"formula": "PbO2", "space_group": "P4_2/mnm", "share_of_atoms": 0.075, "formation_energy_eV_per_atom": -0.964, "structure_is_from": "the Materials Project"}, {"formula": "Pb2B2O5", "space_group": "P1", "share_of_atoms": 0.075, "formation_energy_eV_per_atom": -2.056, "structure_is_from": "the Materials Project"}], "energy_above_that_mixture_meV_per_atom": 27}, "notes_on_the_results": {"notes": ["Through its 6 O, Pb shares corners with 6 Sc and 6 B. Through its 6 O, Sc shares edges with 2 Sc, and corners with 2 Pb and 6 B. Through its 3 O, B1 shares corners with 6 Sc. Through its 3 O, B2 shares corners with 2 Pb and 4 Sc.", "The formation energy is relative to fcc Pb, hcp Sc (ferromagnetic in r²SCAN, unlike the real metal; the moments lower that metal by about 40 meV per Sc atom), α-rhombohedral B and O₂ molecules.", "The magnetic order is undecided, since no order with opposed spins was tried.", "Its Fermi level lies about 0.5 eV below a gap of about 4.1 eV, with 1 hole between them for every 20 atoms. A functional without exact exchange, or a high symmetry, can spread out a carrier that the real crystal traps.", "By the formula's charges, its Pb has a partly filled s shell, so in the real crystal those ions may split into two valences, and have no moments. In our tests the lowest forms of BaBiO₃, SrBiO₃ and BiO₂ had two Bi sites and no moments."]}, "run_times": {"relaxation_and_ground_state": ["The learned potential PET-MAD, first guess at the structure, which DFT may not use (20 atoms): 14 s on 4 vCPUs (AMD EPYC).", "Our DFT code, r²SCAN single point, 4 runs (20 atoms): from 14 s (100 k-points, light settings) to 44 s (100 k-points, spin-polarised, light settings) on 4 vCPUs (Intel Xeon), summing to 1.8 min.", "Our DFT code, r²SCAN single point, 2 runs (20 atoms, 448 k-points): 15 s and 32 s (spin-polarised) on 16 vCPUs (Intel Xeon).", "Our DFT code, r²SCAN relaxation (20 atoms, 176 k-points, spin-polarised, 5 steps): 25 s on 16 vCPUs (Intel Xeon).", "Our DFT code, r²SCAN single point with band energies, 3 runs (20 atoms, 448 k-points, spin-polarised): from 29 s (bands at 12 k-points) to 47 s (bands at 164 k-points) on 16 vCPUs (Intel Xeon), summing to 2.0 min.", "Our DFT code, r²SCAN single point with density of states (20 atoms, 100 k-points, 800-point k-mesh for the density of states, spin-polarised): 25 s on 16 vCPUs (Intel Xeon).", "Our DFT code, r²SCAN+SOC single point with density of states (20 atoms, 100 k-points, 800-point k-mesh for the density of states): 1.7 min on 16 vCPUs (Intel Xeon).", "Together these used 92 vCPU-minutes."]}}